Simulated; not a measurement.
{"formula": "Mg4NF5", "space_group": "C2/m", "property": "effective masses", "method": {"name": "r²SCAN without spin–orbit coupling or phonons, as the bare bands' conductivity masses, averaged over each edge's carriers at 300 K", "program": "The DFT code and BoltzTraP2 26.3.1", "known_error": "In our tests against HSE06 with spin–orbit coupling, r²SCAN's mean masses were 8% off for the electrons of 12 semiconductors and 13% off for the holes of nine, which were mostly too light."}, "notes": ["A carrier's mass is the harmonic mean over directions.", "The distance to the next band is the least at one k-point, among the states within 0.1 eV of the edge.", "Values are capped at 50 mₑ. A heavier mass is only rough, and the interpolation's noise can make it far too light.", "The remaining notes are on the crystal's structure and ground state.", "The gap of a halide in r²SCAN is typically 25 to 35% too narrow, by our tests."], "structure": {"cell": {"a": 12.768, "b": 3.092, "c": 5.915, "beta": 106.16}, "sites": [["Mg", "4i", 0.1694, 0, 0.1277], ["Mg", "4i", 0.4976, 0, 0.2349], ["N", "2a", 0, 0, 0], ["F", "2c", 0, 0, 0.5], ["F", "4i", 0.3259, 0, 0.1243], ["F", "4i", 0.3325, 0, 0.668]], "relaxed_in": "r²SCAN", "starting_structure": "a calculated one from the Alexandria database"}, "values": {"electron_mass_mₑ": 0.48, "electron_masses_by_direction_mₑ": {"at 15° from c": 0.44, "along b": 0.48, "at 15° from the normal to the bc plane": 0.51}, "electron_density_of_states_mass_mₑ": 0.47, "effective_density_of_conduction_states_at_300_K_per_cm3": 8.1e+18, "conduction_bottom_at": "Γ", "distance_to_the_next_conduction_band_eV": 3.23, "hole_mass_mₑ": 1.1, "hole_masses_by_direction_mₑ": {"along b": 0.38, "at 2° from a": "over 50", "at 2° from the normal to the ab plane": "over 50"}, "hole_density_of_states_mass_mₑ": 8.7, "effective_density_of_valence_states_at_300_K_per_cm3": 6.4e+20, "valence_top_at": "Γ", "distance_to_the_next_valence_band_eV": 1.33}, "ground_state": {"method": "r²SCAN", "program": "dft", "energy_above_hull_meV_per_atom": 93, "magnetic_order": "none"}, "notes_on_the_results": {"notes": ["Holes, whose edge lies at Γ: 0.38 mₑ along b, 740 at 2° from a and 13000 at 2° from the normal to the ab plane, with a harmonic mean of 1.13. Their density-of-states mass, with all bands and valleys, is 8.69 mₑ. At the edge's own wavevector, the next band lies 1.44 eV lower. Among the states within 0.1 eV of the edge, that vertical distance falls to about 1.33 eV."]}, "run_times": {"this_property": ["r²SCAN single point with band energies (10 atoms, 96 k-points, bands at 144 k-points): 14 s on 4 vCPUs (AMD EPYC).", "r²SCAN single point with band energies, 4 runs (10 atoms, 96 k-points): from 7 s (bands at 254 k-points) to 10 s (bands at 320 k-points) on 16 vCPUs (AMD EPYC), summing to 35 s.", "BoltzTraP2, band interpolation and Boltzmann transport (10 atoms, 2 bands, 651 irreducible k-points): 10 s on 4 vCPUs (AMD EPYC).", "Together these used 11 vCPU-minutes."]}}